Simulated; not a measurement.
{"formula": "Cs2RbGe2Cl7", "space_group": "C2/m", "property": "effective masses", "method": {"name": "r²SCAN+rVV10 without spin–orbit coupling or phonons, as the bare bands' conductivity masses, averaged over each edge's carriers at 300 K", "program": "The DFT code and BoltzTraP2 26.3.1", "known_error": "In our tests against HSE06 with spin–orbit coupling, r²SCAN's mean masses were 8% off for the electrons of 12 semiconductors and 13% off for the holes of nine, which were mostly too light."}, "notes": ["A carrier's mass is the harmonic mean over directions.", "The distance to the next band is the least at one k-point, among the states within 0.1 eV of the edge.", "Coordinates of k are in the reciprocal axes of the conventional cell.", "The remaining notes are on the crystal's structure and ground state.", "The gap of a halide in r²SCAN+rVV10 is typically 25 to 35% too narrow, by our tests."], "structure": {"cell": {"a": 7.438, "b": 7.515, "c": 14.026, "beta": 103.8}, "sites": [["Cs", "4i", 0.1828, 0, 0.3612], ["Rb", "2a", 0, 0, 0], ["Ge", "4i", 0.3924, 0, 0.8061], ["Cl", "2b", 0, 0.5, 0], ["Cl", "4i", 0.2954, 0, 0.612], ["Cl", "8j", 0.1761, 0.2302, 0.8167]], "relaxed_in": "r²SCAN+rVV10", "starting_structure": "a calculated one from the Alexandria database"}, "values": {"electron_mass_mₑ": 0.47, "electron_masses_by_direction_mₑ": {"along a": 0.31, "along b": 0.34, "normal to the ab plane": 9.8}, "electron_density_of_states_mass_mₑ": 0.98, "effective_density_of_conduction_states_at_300_K_per_cm3": 2.4e+19, "conduction_bottom_at": "zone-boundary point k = (1, 0, −0.5)", "distance_to_the_next_conduction_band_eV": 0.0, "hole_mass_mₑ": 0.38, "hole_masses_by_direction_mₑ": {"along a": 0.25, "along b": 0.26, "normal to the ab plane": 14}, "hole_density_of_states_mass_mₑ": 0.63, "effective_density_of_valence_states_at_300_K_per_cm3": 1.2e+19, "valence_top_at": "zone-boundary point k = (0, 1, 0)", "distance_to_the_next_valence_band_eV": 0.46}, "ground_state": {"method": "r²SCAN+rVV10", "program": "dft", "energy_above_hull_meV_per_atom": 26, "magnetic_order": "none"}, "run_times": {"this_property": ["r²SCAN+rVV10 single point with band energies, 6 runs (12 atoms, 24 k-points): from 13 s (bands at 44 k-points) to 44 s (bands at 320 k-points) on 16 vCPUs, summing to 2.4 min.", "BoltzTraP2, band interpolation and Boltzmann transport (12 atoms, 6 bands, 717 irreducible k-points): 18 s on 4 vCPUs (AMD EPYC).", "Together these used 40 vCPU-minutes."]}}